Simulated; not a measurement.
{"material": "amorphous B₅₁Mg₂₆Si₁₃Ca₁₀ oxide", "family": "silicate glasses and oxynitrides", "design": {"base": "B", "second": "Si", "second_percent": 13, "third": "Mg", "third_percent": 26, "fourth": "Ca", "fourth_percent": 10, "nitrogen": 0}, "nominal_atomic_percent": {"B": 21.38, "Ca": 4.19, "Mg": 10.9, "O": 58.07, "Si": 5.45}, "method": "One cell of this glass, which learned potentials quenched from the melt and DFT then relaxed. One cell's values scatter about the glass's. Springs kept the hot anions from pairing. So fast a quench leaves more disorder than a real glass has, and the composition may really crystallise or unmix. VASP then calculated the cells in r²SCAN+rVV10 at one k-point, without spin. A learned potential proposes how the ions follow a strain or a field, and directions in which it slides are pinned. That can leave one cell's modulus a fifth too high. The moduli are Voigt's averages, an upper bound. Neighbours are counted within 1.32 times the cation's usual distance to its three nearest anions, and their means are over the cations. The mean bond length averages each kind of bond's median. The formation energy is from the elements' crystals and molecules, with no correction. The electrons' responses are plain r²SCAN's. The spectrum is of independent electrons on a finer mesh, with the empty bands raised by HSE06's shift. Tauc's line is fitted where α is 30,000 to 200,000 per cm, and no gap is given where it ends well below the cells' lowest transitions. The index is at 633 nm, from ε∞ in a finite field, with that spectrum's dispersion.", "check_against_measurements": {"summary": "Against measurements on dense films and bulk glasses of oxides and oxynitrides, this method's mean error, and its root-mean-square error in a change, were: density 1% low and 5% (45 cases); Young's modulus 18% low and 21% (29 cases); index 1% high and 3% (34 cases); dielectric constant κ 3% low and 37% (76 cases); Tauc gap 13% low and 23% (31 cases, and 1 with no value). Over amorphous materials of all sorts, they were 1% high and 2% for 50 bond lengths, and 1% high and 13% for 53 coordination numbers. No formation energy or thermal conductivity was compared.", "properties": {"density": {"bar": "met", "least_change_taken_as_resolved": "12%"}, "Young's modulus": {"bar": "missed, with an error in a change of 21% (23% among films), against a bar of 11% and 64% for predicting no change", "least_change_taken_as_resolved": "26%"}, "refractive index": {"bar": "missed, with an error in a change of 4.1% among films, against a bar of 3.5% and 19% for predicting no change", "least_change_taken_as_resolved": "7%"}, "dielectric constant κ": {"bar": "missed, with an error in a change of 37% (45% among films), against a bar of 15% and 90% for predicting no change", "least_change_taken_as_resolved": "57%"}, "Tauc gap": {"bar": "missed, with an error in a change of 23%, against a bar of 9% and 39% for predicting no change", "least_change_taken_as_resolved": "26%"}, "mean bond length": {"bar": "missed, with an error in a change of 2.7% among films, against a bar of 2% and 22% for predicting no change", "least_change_taken_as_resolved": "4%"}, "mean coordination number": {"bar": "missed, with an error in a change of 13% (15% among films), against a bar of 10% and 69% for predicting no change", "least_change_taken_as_resolved": "17%"}}}, "atoms_in_the_cell": {"B": 22, "Ca": 4, "Mg": 11, "O": 60, "Si": 6}, "density_g_per_cm3": 2.656, "youngs_modulus_gpa": 83.915, "mean_coordination": 4.163, "mean_bond_length_angstrom": 1.79, "formation_energy_ev_per_atom": -2.811, "static_dielectric_constant": 6.602, "refractive_index": 1.605, "tauc_gap_ev": 6.815, "bulk_modulus_gpa": 76.766, "shear_modulus_gpa": 31.839, "electronic_dielectric_constant": 2.543, "hse06_gap_between_levels_at_gamma_ev": 5.859, "failures": [], "structure_from_the_learned_potential": {"cubic_cell_side_angstrom": 10.417, "positions_angstrom": {"B": [[2.317, 1.88, 6.325], [0.703, 5.901, 4.337], [1.609, 4.188, 2.864], [1.787, 1.939, 3.767], [5.66, 0.128, 3.847], [9.714, 0.431, 2.985], [3.514, 0.081, 7.873], [2.185, 6.564, 7.252], [5.324, 9.702, 6.152], [6.344, 3.89, 8.638], [7.328, 0.928, 10.114], [5.209, 3.234, 0.139], [7.851, 8.742, 6.289], [8.086, 5.145, 2.377], [8.08, 7.182, 8.371], [2.674, 0.023, 2.412], [10.254, 1.676, 7.174], [9.861, 10.081, 5.471], [10.147, 10.039, 0.748], [8.775, 2.892, 9.112], [6.016, 1.518, 1.724], [1.038, 8.724, 6.929]], "Ca": [[9.096, 3.032, 4.075], [0.921, 7.73, 2.278], [2.252, 1.861, 0.194], [5.981, 6.625, 0.428]], "Mg": [[0.495, 4.31, 8.096], [3.615, 4.001, 8.214], [9.178, 5.445, 0.233], [9.491, 10.247, 8.792], [3.216, 4.699, 5.399], [9.937, 6.42, 6.372], [0.463, 7.591, 9.463], [9.525, 2.551, 0.994], [5.465, 2.699, 5.853], [6.051, 9.114, 8.739], [2.499, 9.726, 5.182]], "O": [[3.342, 10.381, 1.205], [9.558, 4.43, 6.597], [10.23, 6.9, 4.465], [3.099, 5.793, 1.046], [10.224, 9.848, 2.155], [7.972, 2.174, 10.105], [7.619, 4.969, 3.695], [9.789, 0.539, 6.636], [8.484, 7.782, 7.101], [2.192, 7.926, 6.803], [8.92, 4.132, 1.968], [5.173, 4.468, 4.926], [6.534, 9.023, 6.576], [2.036, 8.359, 0.189], [6.865, 7.378, 8.878], [5.475, 9.284, 3.317], [9.696, 3.746, 9.721], [9.008, 1.45, 2.485], [3.107, 10.385, 9.168], [0.601, 6.093, 0.388], [9.73, 9.007, 0.012], [7.719, 3.801, 8.3], [0.065, 0.841, 0.176], [7.492, 0.026, 9.137], [3.687, 7.053, 3.437], [3.303, 2.884, 6.45], [8.587, 9.38, 5.367], [6.552, 0.649, 0.809], [5.888, 1.212, 3.062], [7.909, 6.19, 1.541], [2.458, 9.447, 3.252], [5.586, 2.752, 1.367], [0.981, 6.256, 7.859], [0.886, 5.417, 3.03], [6.074, 7.022, 4.522], [7.509, 2.849, 5.776], [4.341, 8.793, 5.489], [6.055, 4.226, 9.95], [5.385, 5.493, 2.225], [0.647, 9.224, 5.693], [10.048, 0.491, 4.306], [1.49, 3.768, 1.443], [3.027, 4.425, 3.269], [9.394, 1.999, 8.203], [4.755, 8.551, 10.158], [9.06, 6.481, 8.958], [2.185, 1.378, 4.928], [7.237, 5.456, 6.181], [1.012, 2.361, 6.979], [5.487, 3.634, 7.681], [3.255, 5.733, 7.194], [0.438, 8.996, 8.072], [4.781, 10.119, 7.49], [4.15, 2.817, 9.882], [5.512, 0.434, 5.215], [1.075, 3.103, 3.708], [1.394, 5.392, 5.368], [2.186, 1.339, 2.589], [2.659, 0.541, 6.926], [2.022, 4.225, 9.414]], "Si": [[1.796, 5.02, 0.393], [3.865, 5.627, 2.512], [6.429, 5.453, 4.722], [3.337, 9.235, 10.397], [7.995, 4.098, 6.643], [4.855, 7.988, 4.143]]}}, "structure_relaxed_by_dft": {"cubic_cell_side_angstrom": 10.39, "positions_angstrom": {"B": [[2.307, 1.879, 6.308], [0.697, 5.891, 4.331], [1.591, 4.171, 2.851], [1.761, 1.933, 3.755], [5.648, 0.129, 3.841], [9.681, 0.422, 2.965], [3.491, 0.074, 7.856], [2.205, 6.561, 7.236], [5.302, 9.664, 6.138], [6.343, 3.898, 8.635], [7.296, 0.92, 10.086], [5.224, 3.284, 0.181], [7.83, 8.711, 6.255], [8.098, 5.151, 2.394], [8.051, 7.146, 8.342], [2.651, 0.015, 2.406], [10.221, 1.666, 7.147], [9.833, 10.048, 5.442], [10.1, 9.99, 0.734], [8.753, 2.878, 9.088], [6.017, 1.529, 1.732], [1.044, 8.712, 6.92]], "Ca": [[9.046, 3.004, 4.053], [0.855, 7.69, 2.259], [2.252, 1.86, 0.186], [6.052, 6.743, 0.511]], "Mg": [[0.503, 4.304, 8.062], [3.622, 4.003, 8.207], [9.137, 5.411, 0.226], [9.452, 10.218, 8.756], [3.222, 4.689, 5.383], [9.912, 6.411, 6.365], [0.45, 7.566, 9.434], [9.529, 2.548, 0.983], [5.447, 2.681, 5.853], [6.024, 9.077, 8.697], [2.494, 9.696, 5.166]], "O": [[3.336, 10.357, 1.207], [9.546, 4.417, 6.567], [10.168, 6.869, 4.456], [3.081, 5.76, 1.028], [10.182, 9.803, 2.145], [7.951, 2.163, 10.084], [7.616, 4.955, 3.705], [9.762, 0.525, 6.612], [8.469, 7.762, 7.079], [2.213, 7.93, 6.802], [8.891, 4.119, 1.95], [5.162, 4.454, 4.914], [6.514, 8.984, 6.554], [2.006, 8.344, 0.196], [6.836, 7.345, 8.849], [5.467, 9.259, 3.3], [9.692, 3.725, 9.691], [8.979, 1.44, 2.454], [3.084, 10.369, 9.153], [0.582, 6.072, 0.379], [9.661, 8.957, 0.005], [7.717, 3.791, 8.282], [0.064, 0.817, 0.163], [7.459, 0.014, 9.106], [3.687, 7.014, 3.416], [3.3, 2.879, 6.441], [8.559, 9.351, 5.326], [6.514, 0.646, 0.805], [5.889, 1.219, 3.07], [7.959, 6.231, 1.587], [2.439, 9.408, 3.245], [5.619, 2.778, 1.392], [0.989, 6.249, 7.834], [0.878, 5.407, 3.021], [6.076, 7.006, 4.497], [7.484, 2.836, 5.76], [4.319, 8.758, 5.462], [6.08, 4.262, 9.946], [5.385, 5.471, 2.183], [0.643, 9.187, 5.672], [10.026, 0.5, 4.286], [1.463, 3.746, 1.43], [3.019, 4.398, 3.249], [9.358, 1.977, 8.177], [4.74, 8.539, 10.132], [9.031, 6.433, 8.92], [2.179, 1.375, 4.911], [7.211, 5.441, 6.19], [1.005, 2.362, 6.953], [5.483, 3.614, 7.684], [3.274, 5.725, 7.18], [0.44, 8.983, 8.062], [4.756, 10.077, 7.474], [4.151, 2.869, 9.909], [5.488, 0.428, 5.21], [1.044, 3.097, 3.702], [1.416, 5.407, 5.359], [2.147, 1.33, 2.573], [2.636, 0.535, 6.909], [2.009, 4.205, 9.37]], "Si": [[1.778, 4.998, 0.377], [3.862, 5.597, 2.482], [6.42, 5.438, 4.723], [3.316, 9.215, 10.376], [7.984, 4.082, 6.628], [4.845, 7.959, 4.116]]}}, "run_times": ["melt and quench on the learned potential PET-MAD-S 1.6 (with VASP's single points, to correct its pressure), 6 runs (97 to 103 atoms): 6,260 to 6,596 s each on 4 vCPUs (AMD EPYC).", "r²SCAN+rVV10 relaxation in VASP, 6 runs (97 to 103 atoms): 326 to 1,444 s each on 16 vCPUs (AMD EPYC).", "r²SCAN response to a field in VASP, 4 runs (97 to 103 atoms): 1,024 to 1,287 s each on 16 vCPUs (AMD EPYC).", "r²SCAN+rVV10 force constants in VASP, 4 runs (97 to 103 atoms): 384 to 734 s each on 16 vCPUs (AMD EPYC, Intel Xeon).", "r²SCAN+rVV10 elastic constants in VASP, 6 runs (97 to 103 atoms): 910 to 1,057 s each on 16 vCPUs (AMD EPYC).", "HSE06 levels in VASP, 4 runs (97 to 103 atoms): 72 to 150 s each on 16 vCPUs (AMD EPYC).", "r²SCAN optical spectrum in VASP, 4 runs (97 to 103 atoms): 528 to 670 s each on 16 vCPUs (AMD EPYC).", "r²SCAN response to a field in VASP (again, by damped steps, as the Born charges had missed their sum rule) (100 atoms): 1,325 s on 16 vCPUs (AMD EPYC)."]}